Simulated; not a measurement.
{"formula": "V2AlC", "space_group": "P6_3/mmc", "property": "relaxed structure and ground state", "method": {"name": "r²SCAN+rVV10", "program": "dft", "in_general": "The crystal is relaxed with density functional theory in a plane-wave PAW code, using r²SCAN+rVV10, with spin. That is r²SCAN, a meta-GGA functional, with the nonlocal rVV10 term for dispersion forces. DFT starts from a learned potential's guess (PET-MAD or PET-OMat) where that lies near the starting structure, and from the starting structure too where the guess goes far. A few collinear magnetic orders are tried wherever a moment survives, and the relaxation keeps the starting symmetry unless such an order lowers it. All this is at 0 K, for perfectly ordered crystals, without zero-point energy, spin–orbit coupling or a Hubbard U."}, "values": {"volume_Å3_per_atom": 11.76, "density_g_per_cm3": 4.97, "formation_energy_eV_per_atom": -0.599, "cohesive_energy_eV_per_atom": 5.93, "band_gap_eV": 0.0, "magnetic_order": "none"}, "structure": {"cell": {"a": 2.88, "c": 13.097}, "sites": [["V", "4f", "1/3", "2/3", 0.5858], ["Al", "2c", "1/3", "2/3", 0.25], ["C", "2a", 0, 0, 0]], "relaxed_in": "r²SCAN+rVV10", "starting_structure": "a calculated one from the Materials Project", "before_relaxation": {"space_group": "P6_3/mmc", "cell": {"a": 2.888, "c": 13.105}, "sites": [["V", "4f", "1/3", "2/3", 0.5864], ["Al", "2c", "1/3", "2/3", 0.25], ["C", "2a", 0, 0, 0]]}}, "notes_on_the_results": {"notes": ["Relaxed V₂AlC: space group P6_3/mmc, 8 atoms in the primitive cell, 11.76 Å³ per atom, 4.97 g/cm³", "Neighbours: V has 3 C at 2.01 Å, 3 Al at 2.72 Å and 9 V (3 at 2.80 and 6 at 2.88 Å). Al has 6 V at 2.72 Å and 6 Al at 2.88 Å [anticuboctahedron]. C has 6 V at 2.01 Å [CV₆ octahedron].", "Formation energy: −0.599 eV per atom, from bcc V (space group Im-3m), fcc Al (space group Fm-3m) and graphite (space group P6_3/mmc).", "Magnetism: no moments. No lower state came from starting with parallel or opposed spins.", "Band gap (r²SCAN+rVV10): none, so it is a metal. The density of states at the Fermi level, averaged over about 0.1 eV, is 0.58 per eV per atom."]}, "run_times": {"this_calculation": ["r²SCAN+rVV10 single point, 9 runs (8 atoms): from 6 s (432 k-points, light settings) to 13 s (432 k-points, spin-polarised, light settings) on 4 vCPUs (Intel Xeon), summing to 89 s.", "r²SCAN+rVV10 single point, 2 runs (16 atoms, 216 k-points, spin-polarised, light settings): 7 to 8 s each on 16 vCPUs (Intel Xeon).", "r²SCAN+rVV10 relaxation, 2 runs (8 atoms): 5 s (1,156 k-points, 5 steps) and 12 s (507 k-points, 6 steps) on 16 vCPUs (AMD EPYC).", "r²SCAN+rVV10 single point with band energies (8 atoms, 588 k-points, bands at 192 k-points): 7 s on 16 vCPUs (Intel Xeon).", "Together these used 16 vCPU-minutes."]}}